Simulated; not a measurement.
{"step": "Ti(N(CH3)2)2Cl* + AlH(CH3)2Cl* → Ti(N(CH3)2)2(CH3)Cl* + AlH(CH3)Cl*", "face": "Al₃Ti(110)", "about": "Part of a network of reactions for the thermal atomic layer deposition of Al3Ti on itself. The slab was cut from the crystal at rev-vdW-DF2's lattice (a = 3.833, c = 8.610 Å), and is 8.1 Å thick, with its lowest 57% of atoms held and Al outermost. In rev-vdW-DF2 it had the lowest surface energy of 23 endings of 9 low-index faces that aren't polar, each in its smallest cell, at chemical potentials midway between those of the film's equilibria with its two neighbouring solids. In rev-vdW-DF2's tests of this slab with Cl, CO and an adatom, a finer k-mesh than the energies' moved an energy of adsorption by up to 0.03 eV (1.9%), a wider cell (where the site was the same) by 0.007 eV (0.5%), and more held layers by 0.07 eV (4.5%), where the percentages are of those energies' mean size.", "method": "Plane-wave PAW DFT in our DFT code. rev-vdW-DF2 made the structures and vibrations, from starts that learned potentials proposed, and r²SCAN+rVV10, optB88-vdW and RPBE are single points on those structures. optB88-vdW is close kin to rev-vdW-DF2, so their agreement shows little, and RPBE has no dispersion, so it binds large fragments too weakly. A star marks what is adsorbed. Each fragment is alone in its cell on a clean face, where a film that grows is crowded and rough. Energies are electronic, with no zero-point energy unless they say so. The slab is Al88Ti24, with its lowest 64 atoms held, in a cell of 1.87 nm² by 27.5 Å, with a dipole correction. Its k-mesh is 2×2 shifted for structures and 2×2 shifted for energies, which are extrapolated from a Gaussian smearing of 0.2 eV. Each energy had a search for lower electronic states. rev-vdW-DF2's also tested for a magnet, and the other methods have spin only where it found one. Wavenumbers are with the slab held still, so by the reduced mass the stretch of a bond to one of its atoms is too low, by up to about half where that atom is much the lighter. Reactants and products are each at their lowest found, and apart, from runs that aren't among those timed here. Atoms count as bonded within 1.22 times the sum of their covalent radii plus 0.1 Å, and hollows of different stacking aren't told apart.", "search": "The learned potential PET-MAD began 36 scans and 80 guesses with the bonds half made, and refined the lowest, which it also tried at 24 other places. Another learned potential climbed from 32 copies of the lowest tops. DFT tried 2 of the lowest paths, and a lower one may exist. Moves between sites and conformers are taken to be faster than the step. One calculator jumped between all these structures, which is the likely cause of any warning on its trajectory's energy.", "known_errors": ["Against 15 barriers of small molecules on Ru, Rh, Ir and NiAl, derived from measurements (three are those of functionals that match molecular beams, one of them RPBE), the mean absolute error was 0.41 eV (46% of the mean size) in rev-vdW-DF2, 0.50 (55%) in r²SCAN+rVV10, 0.35 (39%) in optB88-vdW and 0.16 (18%) in RPBE. On average rev-vdW-DF2 put the 7 from the gas 0.56 eV (77%) too low, the 5 splittings on the surface 0.29 eV (31%) too low and the 3 recombinations 0.28 eV (22%) too high. In rev-vdW-DF2, 29 differences between them of over 0.2 eV (0.87 on average) were 58% off, and 86% had the right sign. So rev-vdW-DF2 missed our pass mark (0.2 eV and 25%, with differences under 50% off and 85% right in sign). RPBE met it. Trends between faces are barely tested. No measured case had a halogen, a precursor or a large ligand, or was on Mo or a silicide.", "In all 26 whole reactions that were checked against tabulated enthalpies (of metal halides, carbonyls and RuO₄), all four methods put the way from the gaseous precursor to the film too far uphill, by a mean 1.6 to 1.9 eV a molecule (47% to 57% of the mean size). Their spread doesn't show this error, and how it's shared among the steps is unknown.", "A random 162 steps were searched again on PET-MAD alone, about three times as hard and from another seed. In rev-vdW-DF2 its top was over 0.1 eV lower (about 14% of a typical barrier) in 24, and that much higher in 11. Only 10 of the lower ones were converged saddles that lead to the products, and those were at most 0.5 eV lower.", "As a test of the program alone, VASP made r²SCAN+rVV10 single points on the same structures for 1099 steps of smaller fragments without spin. Its barriers differed from our DFT code's by a mean 0.004 eV (0.6% of their mean size), and by at most 0.03."], "outcome": "The top is a saddle that was converged on DFT's forces, with a negative curvature along its mode. DFT relaxations from its two sides gave the structures before and after it. Those could stop at 0.05 eV/Å, so either may be a shelf and no true minimum.", "top_above_the_reactants_eV": {"rev-vdW-DF2": 0.87, "r²SCAN+rVV10": 0.82, "optB88-vdW": 0.89, "RPBE": 1.18, "range": "0.36 eV, 38% of their mean size (0.07 eV without RPBE)"}, "reaction_energy_eV": {"rev-vdW-DF2": 0.01, "r²SCAN+rVV10": 0.02, "optB88-vdW": 0.01, "RPBE": 0.18, "range": "0.17 eV, of values near zero (0.01 eV without RPBE)", "signs": "too near zero to tell"}, "rates": {"about": "By transition-state theory, at kT/h over the highest in free energy of the top and the two sides, with no tunnelling, diffusion or count of equivalent paths. Where two fragments meet, a constant is per site, and is to be multiplied by both coverages. The adsorbate's atoms vibrate harmonically on a rigid slab, with imaginary modes and those under 50 cm⁻¹ raised to that, which understates the entropy of what is loosely bound.", "°C": [200, 300, 400], "forward": {"rev-vdW-DF2_zero_point_change_to_the_top_eV": 0.0, "rev-vdW-DF2_prefactor_over_the_top_at_300_°C_per_s": "2.1e+11", "log10_rate_constant_per_s": {"rev-vdW-DF2": [2.1, 3.7, 4.8], "r²SCAN+rVV10": [2.6, 4.1, 5.2], "optB88-vdW": [1.8, 3.4, 4.6], "RPBE": [-1.2, 0.9, 2.5], "range": [3.8, 3.2, 2.7], "range_without_RPBE": [0.8, 0.7, 0.6]}}, "backward": {"rev-vdW-DF2_zero_point_change_to_the_top_eV": -0.06, "rev-vdW-DF2_prefactor_over_the_top_at_300_°C_per_s": "6.5e+12", "log10_rate_constant_per_s": {"rev-vdW-DF2": [4.3, 5.8, 6.9], "r²SCAN+rVV10": [4.8, 6.3, 7.3], "optB88-vdW": [4.0, 5.6, 6.7], "RPBE": [2.8, 4.6, 5.8], "range": [2.0, 1.7, 1.5], "range_without_RPBE": [0.8, 0.7, 0.6]}}}, "in_rev-vdW-DF2": {"apart": {"Ti(N(CH3)2)2Cl*": "Ti to 4 Al and 1 Ti; N to 1 Al (×2)", "AlH(CH3)2Cl*": "Al to 2 Al and 1 Ti; C to 1 Al; Cl to 1 Al; H to 1 Al and 1 Ti", "AlH(CH3)Cl*": "Al to 4 Al and 1 Ti; Cl to 1 Al; H to 1 Al", "Ti(N(CH3)2)2(CH3)Cl*": "Ti to 4 Al and 1 Ti; C to 1 Al; N to 1 Al (×2); Cl to 1 Al"}, "along_the_path": {"before": {"eV_against_the_top_on_the_structures_mesh": -0.79, "parting_Al21–C22_Å": 1.97, "forming_Ti1–C22_Å": 5.38, "bonded": "Ti to 4 Al and 1 Ti; N to 1 Al (×2); Cl to 1 Al (×2); Al to 2 Al and 1 Ti; C to 1 Al; H to 1 Al and 1 Ti"}, "top": {"eV_against_the_top_on_the_structures_mesh": 0.0, "parting_Al21–C22_Å": 2.22, "forming_Ti1–C22_Å": 3.56, "bonded": "Ti to 4 Al and 1 Ti; N to 1 Al (×2); Cl to 1 Al (×2); Al to 3 Al and 1 Ti; C to 1 Al; H to 1 Al and 1 Ti"}, "after": {"eV_against_the_top_on_the_structures_mesh": -0.82, "parting_Al21–C22_Å": 3.56, "forming_Ti1–C22_Å": 2.33, "bonded": "Ti to 4 Al and 1 Ti; N to 1 Al (×2); Cl to 1 Al (×2); Al to 3 Al and 1 Ti; C to 1 Al; H to 1 Ti"}}, "at_the_top": {"bonds_to_the_slab_Å": {"Ti1–Ti(s)": [2.71], "Ti1–Al(s)": [2.81, 2.87, 2.88, 3.08], "N6–Al(s)": [2.0], "N15–Al(s)": [2.0], "Cl20–Al(s)": [2.46], "Al21–Ti(s)": [2.75], "Al21–Al(s)": [2.87, 2.92, 2.98], "C22–Al(s)": [2.35], "Cl30–Al(s)": [2.39], "H31–Ti(s)": [1.84], "H31–Al(s)": [1.97]}, "own_bonds_Å": {"Ti1–N6": 2.17, "C2–N6": 1.48, "N6–C7": 1.48, "Ti1–N15": 2.22, "C11–N15": 1.48, "N15–C16": 1.48, "Ti1–Cl20": 2.42, "Al21–C22": 2.22, "Al21–C26": 1.99, "Al21–Cl30": 2.44, "Al21–H31": 2.0}, "bader_charge_e": -2.75, "bader_charges_e": {"Ti1": 1.19, "C2": 0.28, "N6": -1.35, "C7": 0.3, "C11": 0.28, "N15": -1.36, "C16": 0.29, "Cl20": -0.75, "Al21": 1.69, "C22": -0.79, "C26": -0.68, "Cl30": -0.87}, "work_function_eV": {"clean": 4.31, "with_it": 3.96}, "d_band_centre_of_the_bonded_atoms_when_clean_eV": 1.23, "moment_of_the_cell_μB": 0.46, "largest_move_of_a_slab_atom_Å": 0.26, "wavenumbers_cm-1": "185i 60 68 76 83 91 106 113 120 124 142 148 163 166 179 186 192 195 212 228 231 240 242 260 262 271 282 299 308 326 328 341 372 398 410 455 503 518 539 581 601 640 649 657 883 887 1010 1015 1066 1069 1083 1085 1120 1121 1167 1173 1191 1197 1368 1371 1381 1384 1384 1391 1397 1412 1414 1423 1427 1436 1437 1439 1447 1452 1454 2860 2865 2880 2892 2900 2916 2918 2929 2931 2939 2952 2991 2994 2997 3003 3023 3030 3039", "structure_Å": "Ti1 0.00 0.00 1.48; C2 2.65 -1.11 2.59; H3 3.75 -1.04 2.68; H4 2.24 -1.35 3.59; H5 2.43 -1.95 1.91; N6 2.08 0.15 2.07; C7 2.60 1.24 2.94; H8 2.36 2.23 2.53; H9 2.18 1.18 3.96; H10 3.70 1.16 3.01; C11 -2.87 0.52 2.63; H12 -2.57 0.75 3.67; H13 -2.76 1.44 2.04; H14 -3.94 0.23 2.65; N15 -2.05 -0.59 2.08; C16 -2.40 -1.78 2.88; H17 -3.50 -1.86 2.98; H18 -2.07 -2.70 2.40; H19 -1.98 -1.73 3.90; Cl20 -0.27 2.22 2.39; Al21 -0.18 -5.37 1.50; C22 0.24 -3.42 2.47; H23 -0.41 -3.80 3.27; H24 1.28 -3.66 2.74; H25 0.16 -2.32 2.61; C26 0.79 -6.43 2.86; H27 0.48 -7.49 2.84; H28 1.89 -6.41 2.71; H29 0.58 -6.05 3.87; Cl30 -2.43 -5.67 2.39; H31 -1.25 -4.36 0.14; Ti(s) 0.09 -0.23 -1.23; Al(s) -2.33 -1.03 0.15; Al(s) 2.51 0.54 0.16; Al(s) -0.04 -2.81 0.22; Al(s) 0.35 2.37 0.01; Ti(s) -0.44 -5.28 -1.24; Al(s) 2.07 -4.48 -0.14; Al(s) -0.75 -7.82 -0.09; Al(s) -2.94 -6.17 0.11"}}, "notes": ["Whatever has over nine atoms other than H is in a wider cell than the rest. Each energy is taken against its own cell's clean slab."], "run_times": ["a search for a fragment's poses with the learned potential PET-MAD (132 atoms): 888 s on 16 vCPUs (Intel Xeon).", "a search for a step's saddles with the learned potential PET-MAD (143 atoms): 4,809 s on 16 vCPUs (Intel Xeon).", "rev-vdW-DF2 search for a saddle and its ends in our DFT code, with the learned potential PET-MAD choosing the steps (143 atoms): 4,327 s on 16 vCPUs (Intel Xeon).", "rev-vdW-DF2 relaxation of a slab in our DFT code (112 atoms): 39 s on 16 vCPUs (AMD EPYC).", "rev-vdW-DF2 single point on a slab in our DFT code, with a search for lower electronic states, 3 runs (112 to 143 atoms): 21 to 214 s each on 16 vCPUs (AMD EPYC).", "r²SCAN+rVV10 single point on a slab in our DFT code, with a search for lower electronic states, 2 runs (112 to 143 atoms): 121 to 2,259 s each on 16 vCPUs (AMD EPYC, Intel Xeon).", "optB88-vdW single point on a slab in our DFT code, with a search for lower electronic states, 2 runs (112 to 143 atoms): 41 to 405 s each on 16 vCPUs (AMD EPYC, Intel Xeon).", "RPBE single point on a slab in our DFT code, with a search for lower electronic states, 2 runs (112 to 143 atoms): 27 to 296 s each on 16 vCPUs (AMD EPYC, Intel Xeon).", "searches for saddles and their ends with a learned potential, and not DFT (143 atoms): 24 s on one shared H100.", "rev-vdW-DF2 force constants of an adsorbate by finite differences in our DFT code, 6 runs (143 atoms): 943 to 2,741 s each on 16 vCPUs (AMD EPYC, Intel Xeon)."]}